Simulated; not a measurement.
{"formula": "Cs2MnZrS4", "space_group": "Fddd", "property": "refractive index and optical absorption", "method": {"name": "r²SCAN+rVV10 by independent particles, moved to HSE06's gap, without excitons, local fields, phonons or spin–orbit coupling", "program": "dft", "known_error": "We have no test on magnets, and in our tests on 54 other crystals with direct gaps over 1.2 eV, it missed the refractive index measured below the gap by 3% on average."}, "notes": ["In a magnet one shift for all transitions is crude, and those within an ion's own shell, which colour many such crystals, are missing.", "The onsets share the error of HSE06's gap. In our tests on eight chalcogenides of divalent manganese, HSE06 missed the measured gap by 0.3 eV on average, and was about 1 eV too narrow in the one oxide.", "The remaining notes are on the crystal's structure and ground state.", "Without a U, the gap in r²SCAN+rVV10 of a compound with moments on an open d shell can be several times too narrow.", "r²SCAN+rVV10 can choose the wrong magnetic order, or give one to a crystal that really has none."], "caution": "Some of these results are doubtful; see the notes after them.", "structure": {"origin_choice": 2, "cell": {"a": 6.082, "b": 13.933, "c": 24.8}, "sites": [["Cs", "16g", 0.125, 0.125, 0.4477], ["Mn", "8a", 0.125, 0.125, 0.125], ["Zr", "8b", 0.125, 0.125, 0.625], ["S", "32h", 0.1261, 0.2787, 0.3226]], "relaxed_in": "r²SCAN+rVV10", "starting_structure": "a calculated one from the Alexandria database"}, "values": {"refractive_index_at_long_wavelengths": 1.98, "electronic_permittivity": 3.92, "refractive_index_at_589_nm": 2.05, "refractive_index_at_589_nm_by_polarisation": {"along a": 2.17, "along b": 2.0, "along c": 1.97}, "birefringence_at_long_wavelengths": 0.17, "birefringence_at_589_nm": 0.201, "abbe_number": 19, "onset_of_direct_absorption_at_1_per_μm_eV": 3.34, "onset_above_band_gap_eV": 0.53, "onset_of_direct_absorption_at_10_per_μm_eV": 4.37, "direct_absorption_at_589_nm_per_μm": 0, "efficiency_of_an_ideal_solar_cell_0.5_μm_thick_by_direct_absorption_percent": 0.9}, "ground_state": {"method": "r²SCAN+rVV10", "program": "dft", "energy_above_hull_meV_per_atom": 83, "magnetic_order": "antiferromagnetic"}, "notes_on_the_results": {"notes": ["Every transition is moved up by 1.12 eV, which makes the least direct gap 3.25 eV, as in HSE06. The band gap in HSE06 is 2.81 eV, and without phonons nothing is absorbed between the two.", "The transition across r²SCAN+rVV10's least direct gap is weak: its Kane energy 2|p|²/m is 0.02 eV, as a mean over polarisations (0.05 along a, 0.00 along b and 0.01 along c). That is summed over the 2 transitions within about 0.03 eV of the lowest. The first transition at that point whose mean Kane energy is 1 eV or more lies 1.17 eV higher.", "Some polarisation reaches 1 per μm at 3.31 eV, but from 3.67 to 3.90 eV none does, and only at 4.05 eV do they all. By axis, it is first reached at 3.98 eV along a, 3.31 eV along b and 3.63 eV along c. In between, the strongest absorption falls back to 0.10 per μm, at 3.54 eV.", "Up to 10 eV, the mean ε₂, smoothed by 0.1 eV, has peaks of 5.5 at 5.9 eV, 4.6 at 6.8 eV and 4.3 at 7.7 eV.", "Sunlight (AM1.5G) offers 3.0 mA/cm² above the band gap of 2.81 eV, of which a film 500 nm thick on a mirror, with no reflection at its front, absorbs 0.4 by direct transitions. With only the radiative loss of a perfect absorber with that gap, a film's efficiency would be 0.9%. With so indirect a gap a real film also absorbs with a phonon's help, as silicon does, and could be far more efficient.", "A weaker band lies below the main absorption, and the onset at 1 per μm may be either's."]}, "run_times": {"this_property": ["HSE06 single point with band energies (32 atoms, 6 k-points, bands at 7 k-points, spin-polarised): 1.7 min on 32 vCPUs (Intel Xeon).", "r²SCAN+rVV10 single point with independent-particle optics (32 atoms, 40 k-points, 20-point k-mesh for the optics, 358 bands, k·p interpolation between the k-points, spin-polarised): 3.9 min on 16 vCPUs (Intel Xeon).", "r²SCAN+rVV10 single point with independent-particle optics (32 atoms, 40 k-points, 1 k-point for the optics, 102 empty bands, spin-polarised): 74 s on 16 vCPUs (Intel Xeon).", "Together these used 2.3 vCPU-hours."]}}